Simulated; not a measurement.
{"fragment": "SiH3CH3", "formula": "SiCH6", "covered_by": "Si*, 25 in the cell, or 15.8 a nm²", "face": "PtSi(011)", "about": "Part of a network of reactions for the thermal atomic layer deposition of PtSi on itself. The slab was cut from the crystal at rev-vdW-DF2's lattice (a = 5.657, b = 3.626, c = 5.967 Å), and is 8.2 Å thick, with its lowest 50% of atoms held and Si outermost. In rev-vdW-DF2 it had the lowest surface energy of 37 endings of 9 low-index faces that aren't polar, each in its smallest cell, at chemical potentials midway between those of the film's equilibria with its two neighbouring solids. In rev-vdW-DF2's tests of this slab with Cl, CO and an adatom, a finer k-mesh than the energies' moved an energy of adsorption by up to 0.02 eV (1.4%), and more held layers by 0.11 eV (9.7%), where the percentages are of those energies' mean size.", "method": "Plane-wave PAW DFT in our DFT code. rev-vdW-DF2 made the structures and vibrations, from starts that learned potentials proposed, and r²SCAN+rVV10, optB88-vdW and RPBE are single points on those structures. optB88-vdW is close kin to rev-vdW-DF2, so their agreement shows little. RPBE has no dispersion, so it binds large fragments too weakly, to the slab and to each other. A star marks what is adsorbed. Energies are electronic, with no zero-point energy unless they say so. PET-MAD ran with D3 dispersion. The slab is Pt48Si48, with its lowest 48 atoms held, in a cell of 1.58 nm² by 27.5 Å, with a dipole correction. Its k-mesh is 2×2 shifted for structures and 2×2 shifted for energies, which are extrapolated from a Gaussian smearing of 0.2 eV. Each energy had a search for lower electronic states. rev-vdW-DF2's also tested for a magnet, and the other methods have spin only where it found one. In a bond or a structure the slab's atoms are marked (s) and the layer's (l), and z is from the slab's highest atom under the layer alone. Atoms count as bonded within 1.22 times the sum of their covalent radii plus 0.1 Å, and hollows of different stacking aren't told apart. Wavenumbers are with the slab held still, so by the reduced mass the stretch of a bond to one of its atoms is too low, by up to about half where that atom is much the lighter. The layer is held still too, so the stretch of a heavy atom's bond to one of its light atoms can be several times too low. The layer serves as the surface. Its atoms stay near their places in the lowest arrangement found in which all touch the slab, and none of the slab's moves by over about 1.8 Å. Each energy is taken against that layer alone. Whatever the equation names is added to the whole layer. Whether such a layer would form, or last at a process's temperature, isn't tested here.", "the_layer_alone_in_rev-vdW-DF2": {"copies_by_their_bonds": {"Si to 1 Pt and 1 Si": 13, "Si to 1 Si": 7, "Si to 1 Pt and 2 Si": 2, "Si to 2 Pt and 1 Si": 2, "no bond to the slab": 1}, "contacts_of_bonding_length_between_copies": {"Si–Si": 39}, "it_rebuilds_the_face": "It moves atoms of the slab by up to about 0.8 Å."}, "known_errors": ["Against 9 binding energies of H, O and small molecules on Ru, Rh and Ir, derived from measurements, the mean absolute error was 0.33 eV (29% of the mean size) in rev-vdW-DF2, 0.49 (43%) in r²SCAN+rVV10, 0.33 (29%) in optB88-vdW and 0.29 (25%) in RPBE. In rev-vdW-DF2, all of them were too strong. RPBE's error is mostly that of NH₃ and two alkanes, which it binds too weakly or not at all. In rev-vdW-DF2, 7 differences between them of over 0.2 eV (0.61 on average) were 25% off, and 100% had the right sign. So rev-vdW-DF2 missed our pass mark (0.2 eV and 25%, with differences under 50% off and 85% right in sign). Trends between faces are barely tested. No measured case had a halogen, a precursor or a large ligand, or was on Mo or a compound.", "That check is of clean faces. Among spectators only two values were checked, water's binding among O on Ru and CO's barrier to burning among O on Rh (with 0.44 of a layer, against the measured 0.5), and the mean absolute error was 0.18 eV (20% of the mean size) in rev-vdW-DF2, 0.33 (37%) in r²SCAN+rVV10, 0.18 (21%) in optB88-vdW and 0.27 (30%) in RPBE. These are too few for a pass.", "A lower arrangement may exist. A fragment that is no step's reactant has seldom had such a start.", "Of 161 random states and tops on covered faces, a search twice as long from another seed found one lower by over 0.1 eV for 29 (18%), by 1.12 eV at most, and only a higher one for 25. It found one for 1 of the 2 that had none.", "In 14 random cases with no spin in the narrower cells, VASP's r²SCAN+rVV10 gave the saddles' heights over their two ends within 0.008 eV of this program's on average (1.0% of their mean size), and 0.04 eV at worst."], "search": "The learned potential PET-MAD relaxed 40 starts, and then 16 changes to the lowest. The starts brought the free molecule down onto the layer, so a lower form may lie behind a barrier. Another learned potential relaxed the lowest again, with more starts. DFT relaxed 5 of the proposed structures.", "reaction": "SiH3CH3(g) → SiH3CH3*", "its_energy_eV": {"covered": {"rev-vdW-DF2": -0.34, "r²SCAN+rVV10": -0.34, "optB88-vdW": -0.42, "RPBE": 0.18, "range": "0.60 eV, 188% of their mean size (0.08 eV without RPBE)", "signs": "differ, but only by RPBE's"}, "clean": {"rev-vdW-DF2": -0.3, "r²SCAN+rVV10": -0.33, "optB88-vdW": -0.38, "RPBE": 0.17}}, "rise_from_the_clean_face_eV": {"rev-vdW-DF2": -0.04, "r²SCAN+rVV10": -0.01, "optB88-vdW": -0.04, "RPBE": 0.01, "range": "0.05 eV, of values near zero (0.03 eV without RPBE)", "signs": "too near zero to tell"}, "in_rev-vdW-DF2": {"bonded": "no bond to the slab", "bonded_on_the_clean_face": "no bond to the slab", "bonds_to_the_slab_Å": "none, and the nearest contact is 2.94 Å", "own_bonds_Å": {"C1–H2": 1.1, "C1–H3": 1.1, "C1–H4": 1.1, "C1–Si5": 1.88, "Si5–H6": 1.49, "Si5–H7": 1.49, "Si5–H8": 1.5}, "bader_charge_e": -0.03, "bader_charges_e": {"C1": -0.72, "H2": 0.01, "H3": 0.01, "H4": 0.02, "Si5": 2.66, "H6": -0.67, "H7": -0.66, "H8": -0.68}, "work_function_eV": {"the_layer_alone": 4.58, "with_it": 4.53}, "wavenumbers_cm-1": "34 47 64 65 88 105 208 501 504 683 847 852 902 916 923 1235 1403 1407 2108 2151 2155 2934 3007 3018", "structure_Å": "C1 0.00 0.00 5.12; H2 -0.65 -0.37 4.32; H3 1.03 -0.30 4.89; H4 -0.30 -0.50 6.06; Si5 -0.13 1.86 5.30; H6 -1.54 2.28 5.57; H7 0.74 2.36 6.40; H8 0.31 2.54 4.03"}, "run_times": ["a search for a fragment's layers with the learned potential PET-MAD (124 atoms): 2,722 s on 16 vCPUs (AMD EPYC).", "anneals by molecular dynamics, and relaxations with a learned potential, and not DFT (121 atoms): 119 s on one shared H100.", "relaxations with a learned potential, and not DFT, 2 runs (121 to 129 atoms): 1 to 16 s each on one shared H100.", "rev-vdW-DF2 relaxation of a slab in our DFT code, 9 runs (121 to 129 atoms): 138 to 999 s each on 16 vCPUs (AMD EPYC, Intel Xeon).", "rev-vdW-DF2 single point on a slab in our DFT code, with a search for lower electronic states, 4 runs (121 to 129 atoms): 43 to 1,164 s each on 16 vCPUs (AMD EPYC, Intel Xeon).", "a search for a fragment's poses with the learned potential PET-MAD (129 atoms): 315 s on 16 vCPUs (AMD EPYC).", "r²SCAN+rVV10 single point on a slab in our DFT code, with a search for lower electronic states, 2 runs (121 to 129 atoms): 398 to 517 s each on 16 vCPUs (Intel Xeon).", "optB88-vdW single point on a slab in our DFT code, with a search for lower electronic states, 2 runs (121 to 129 atoms): 41 to 108 s each on 16 vCPUs (AMD EPYC, Intel Xeon).", "RPBE single point on a slab in our DFT code, with a search for lower electronic states, 2 runs (121 to 129 atoms): 59 to 62 s each on 16 vCPUs (Intel Xeon).", "rev-vdW-DF2 force constants of an adsorbate by finite differences in our DFT code, 2 runs (129 atoms): 657 to 879 s each on 16 vCPUs (Intel Xeon)."]}